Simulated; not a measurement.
{"formula": "CaLa2Au3", "space_group": "Cmmm", "property": "electric field gradients and quadrupole couplings", "method": {"name": "r²SCAN", "program": "dft", "known_error": "These runs use's own PAW data, which differ from the ground state's."}, "notes": ["The gradients are for atoms at rest. Vzz is the tensor's principal value of largest size. A coupling is the size of eQVzz/h, for the isotope's tabulated quadrupole moment Q (Stone, IAEA, INDC(NDS)-0833, 2021). A site's number counts its element's sites in the structure's order.", "Spin–orbit coupling is left out, which can move the gradients at and beside Au. In our tests it moved some heavy elements' by next to nothing, and Bi's in Bi₂Se₃ by over half."], "caution": "Some of these results are doubtful; see the notes after them.", "values": {"sites": {"Ca": {"Vzz_1e21_V_per_m2": 0.65, "asymmetry": 0.17, "isotope": "43Ca", "quadrupole_coupling_size_MHz": 0.644, "highest_NQR_line_MHz": 0.138}, "La": {"Vzz_1e21_V_per_m2": 3.47, "asymmetry": 0.43, "isotope": "139La", "quadrupole_coupling_size_MHz": 17.3, "highest_NQR_line_MHz": 3.63}, "Au1": {"Vzz_1e21_V_per_m2": 11.6, "asymmetry": 0.47, "Vzz_axis": "along b", "isotope": "197Au", "quadrupole_coupling_size_MHz": 154, "highest_NQR_line_MHz": 79.7}, "Au2": {"Vzz_1e21_V_per_m2": -6.15, "asymmetry": 0.01, "Vzz_axis": "along b", "isotope": "197Au", "quadrupole_coupling_size_MHz": 81.4, "highest_NQR_line_MHz": 40.7}}}, "structure": {"cell": {"a": 5.26, "b": 15.951, "c": 3.705}, "sites": [["Ca", "2a", 0, 0, 0], ["La", "4i", 0, 0.3389, 0], ["Au", "2c", 0.5, 0, 0.5], ["Au", "4j", 0, 0.1732, 0.5]], "relaxed_in": "r²SCAN", "starting_structure": "a calculated one from the Alexandria database"}, "ground_state": {"method": "r²SCAN", "program": "dft", "energy_above_hull_meV_per_atom": 47, "magnetic_order": "none"}, "notes_on_the_results": {"notes": ["By Löwdin's projections in the DFT code, Au1's d orbitals hold 9.63 electrons, and dxy + dx²−y² − (dxz + dyz)/2 − dz² is +0.04, with z along the axis of Vzz; Au2's d orbitals hold 9.62 electrons, and dxy + dx²−y² − (dxz + dyz)/2 − dz² is −0.02, with z along the axis of Vzz. These counts move charge from anions to cations, so they compare only between sites with like neighbours, and to about 0.03 electron. A positive imbalance makes Vzz more positive, but uneven p orbitals, which aren't counted, often outweigh it.", "The gradient at Au1 and Au2 is less sure than the known error says. Those of linear gold(I) were 11 to 38% too small, and those of square-planar gold(III) up to 1.9 mm/s off, most of all where the measured one is near zero.", "At Ca and La, a coarser mesh of k-points may change the gradient by up to a quarter, or by 0.04 × 10²¹ V/m² where it is small."]}, "run_times": {"this_property": ["r²SCAN single point with electric field gradients (6 atoms, 2,688 k-points): 94 s on 4 vCPUs (Intel Xeon).", "r²SCAN single point with electric field gradients on a coarser k-mesh as a check (6 atoms, 1,188 k-points): 41 s on 4 vCPUs (Intel Xeon).", "r²SCAN single point (6 atoms, 560 k-points): 22 s on 4 vCPUs (AMD EPYC).", "Together these used 10 vCPU-minutes."]}}